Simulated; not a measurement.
{"series": "CHCHCHCC* → CCHCHCC* + H*, on the clean faces of conductors", "what_changes": "the face", "about": "These values are gathered from the members' own records, and the series may have further members that aren't given here. A pair of members is compared in the methods that have both. The methods disagree on it if two put it in opposite orders, each by more than any stated margin, and it's otherwise too close to tell if one is within that margin. Signs are counted likewise. A percentage is null where the mean size is within the margin. Agreement between methods doesn't show that they're right.", "quantities": [{"quantity": "the reaction's energy, in eV", "methods_and_checks": ["Plane-wave PAW DFT. rev-vdW-DF2 made the structures and vibrations, from starts that learned potentials proposed, and r²SCAN+rVV10, optB88-vdW and RPBE are single points on those structures. optB88-vdW is close kin to rev-vdW-DF2, so their agreement shows little, and RPBE has no dispersion, so it binds large fragments too weakly. A star marks what is adsorbed. Each fragment is alone in its cell on a clean face, where a film that grows is crowded and rough. Energies are electronic, with no zero-point energy unless they say so. Against 9 binding energies of H, O and small molecules on Ru, Rh and Ir, derived from measurements, the mean absolute error was 0.33 eV (29% of the mean size) in rev-vdW-DF2, 0.49 (43%) in r²SCAN+rVV10, 0.33 (29%) in optB88-vdW and 0.29 (25%) in RPBE. In rev-vdW-DF2, all of them were too strong. RPBE's error is mostly that of NH₃ and two alkanes, which it binds too weakly or not at all. In rev-vdW-DF2, 7 differences between them of over 0.2 eV (0.61 on average) were 25% off, and 100% had the right sign. So rev-vdW-DF2 missed our pass mark (0.2 eV and 25%, with differences under 50% off and 85% right in sign). Trends between faces are barely tested. No measured case had a halogen, a precursor or a large ligand, or was on Mo or a compound."], "members": [{"member": "Ir(100)", "rev-vdW-DF2": 0.22, "r²SCAN+rVV10": 0.13, "optB88-vdW": 0.26, "RPBE": 0.27}, {"member": "Mo(111)", "rev-vdW-DF2": -0.03, "r²SCAN+rVV10": -0.03, "optB88-vdW": 0.03, "RPBE": 0.04}, {"member": "Ru(10-11)", "rev-vdW-DF2": -0.28, "r²SCAN+rVV10": -0.3, "optB88-vdW": -0.23, "RPBE": -0.36}, {"member": "β-Mo₂N(001)", "rev-vdW-DF2": 0.24, "r²SCAN+rVV10": 0.42, "optB88-vdW": 0.34, "RPBE": 0.29}], "agreement": {"margin": 0.05, "all methods but RPBE": {"on_each_member's_sign": {"agree": 3, "disagree": 0, "too_close_to_tell": 1}, "on_each_pair's_order": {"agree": 5, "disagree": 0, "too_close_to_tell": 1}}, "all methods": {"on_each_member's_sign": {"agree": 3, "disagree": 0, "too_close_to_tell": 1}, "on_each_pair's_order": {"agree": 5, "disagree": 0, "too_close_to_tell": 1}}, "r²SCAN+rVV10 against rev-vdW-DF2": {"on_each_member's_sign": {"agree": 3, "disagree": 0, "too_close_to_tell": 1}, "on_each_pair's_order": {"agree": 5, "disagree": 0, "too_close_to_tell": 1}, "mean_difference": 0.0175, "mean_absolute_difference_as_percent_of_the_mean_size": 37.7, "mean_absolute_difference_in_changes_between_members_as_percent_of_their_mean_size": 45.9}, "optB88-vdW against rev-vdW-DF2": {"on_each_member's_sign": {"agree": 3, "disagree": 0, "too_close_to_tell": 1}, "on_each_pair's_order": {"agree": 5, "disagree": 0, "too_close_to_tell": 1}, "mean_difference": 0.0625, "mean_absolute_difference_as_percent_of_the_mean_size": 32.5, "mean_absolute_difference_in_changes_between_members_as_percent_of_their_mean_size": 10.5}, "RPBE against rev-vdW-DF2": {"on_each_member's_sign": {"agree": 3, "disagree": 0, "too_close_to_tell": 1}, "on_each_pair's_order": {"agree": 5, "disagree": 0, "too_close_to_tell": 1}, "mean_difference": 0.0225, "mean_absolute_difference_as_percent_of_the_mean_size": 32.5, "mean_absolute_difference_in_changes_between_members_as_percent_of_their_mean_size": 24.9}}}, {"quantity": "the barrier, as the rise from the reactants to the highest of them, the top and the products, in eV", "methods_and_checks": ["Plane-wave PAW DFT. rev-vdW-DF2 made the structures and vibrations, from starts that learned potentials proposed, and r²SCAN+rVV10, optB88-vdW and RPBE are single points on those structures. optB88-vdW is close kin to rev-vdW-DF2, so their agreement shows little, and RPBE has no dispersion, so it binds large fragments too weakly. A star marks what is adsorbed. Each fragment is alone in its cell on a clean face, where a film that grows is crowded and rough. Energies are electronic, with no zero-point energy unless they say so. Against 15 barriers of small molecules on Ru, Rh, Ir and NiAl, derived from measurements (three are those of functionals that match molecular beams, one of them RPBE), the mean absolute error was 0.41 eV (46% of the mean size) in rev-vdW-DF2, 0.50 (55%) in r²SCAN+rVV10, 0.35 (39%) in optB88-vdW and 0.16 (18%) in RPBE. On average rev-vdW-DF2 put the 7 from the gas 0.56 eV (77%) too low, the 5 splittings on the surface 0.29 eV (31%) too low and the 3 recombinations 0.28 eV (22%) too high. In rev-vdW-DF2, 29 differences between them of over 0.2 eV (0.87 on average) were 58% off, and 86% had the right sign. So rev-vdW-DF2 missed our pass mark (0.2 eV and 25%, with differences under 50% off and 85% right in sign). RPBE met it. Trends between faces are barely tested. No measured case had a halogen, a precursor or a large ligand, or was on Mo or a silicide."], "members": [{"member": "Ir(100)", "rev-vdW-DF2": 1.18, "r²SCAN+rVV10": 1.29, "optB88-vdW": 1.17, "RPBE": 1.08}, {"member": "Mo(111)", "rev-vdW-DF2": 0.69, "r²SCAN+rVV10": 0.73, "optB88-vdW": 0.77, "RPBE": 0.73}, {"member": "Ru(10-11)", "rev-vdW-DF2": 0.4, "r²SCAN+rVV10": 0.38, "optB88-vdW": 0.54, "RPBE": 0.5}, {"member": "β-Mo₂N(001)", "rev-vdW-DF2": 0.97, "r²SCAN+rVV10": 1.11, "optB88-vdW": 1.03, "RPBE": 0.96}], "agreement": {"margin": 0.05, "all methods but RPBE": {"on_each_member's_sign": {"agree": 4, "disagree": 0}, "on_each_pair's_order": {"agree": 6, "disagree": 0}}, "all methods": {"on_each_member's_sign": {"agree": 4, "disagree": 0}, "on_each_pair's_order": {"agree": 6, "disagree": 0}}, "r²SCAN+rVV10 against rev-vdW-DF2": {"on_each_member's_sign": {"agree": 4, "disagree": 0}, "on_each_pair's_order": {"agree": 6, "disagree": 0}, "mean_difference": 0.0675, "mean_absolute_difference_as_percent_of_the_mean_size": 9.6, "mean_absolute_difference_in_changes_between_members_as_percent_of_their_mean_size": 21.0}, "optB88-vdW against rev-vdW-DF2": {"on_each_member's_sign": {"agree": 4, "disagree": 0}, "on_each_pair's_order": {"agree": 6, "disagree": 0}, "mean_difference": 0.0675, "mean_absolute_difference_as_percent_of_the_mean_size": 9.0, "mean_absolute_difference_in_changes_between_members_as_percent_of_their_mean_size": 17.9}, "RPBE against rev-vdW-DF2": {"on_each_member's_sign": {"agree": 4, "disagree": 0}, "on_each_pair's_order": {"agree": 6, "disagree": 0}, "mean_difference": 0.0075, "mean_absolute_difference_as_percent_of_the_mean_size": 7.7, "mean_absolute_difference_in_changes_between_members_as_percent_of_their_mean_size": 24.8}}}]}